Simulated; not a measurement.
{"formula": "LaNiCu", "space_group": "P-6m2", "property": "electric field gradients and quadrupole couplings", "method": {"name": "r²SCAN", "program": "our DFT code", "known_error": "In our tests on 74 crystals, 83 quadrupole couplings of various elements lay typically 10% from the measured ones, and within 25% four times in five, though small ones can be far off."}, "notes": ["The gradients are for atoms at rest. Vzz is the tensor's principal value of largest size. A coupling is the size of eQVzz/h, for the isotope's tabulated quadrupole moment Q (Stone, IAEA, INDC(NDS)-0833, 2021).", "The gradient at Ni is less sure than the known error says. In our repeats of gradients over 0.3 × 10²¹ V/m² that passed our other checks, our DFT code's and VASP's sizes differed by over a quarter at 17 of 48 sites of Ni and 12 of 44 of Ir, against 4% of all others."], "caution": "Some of these results are doubtful; see the notes after them.", "values": {"sites": {"La": {"Vzz_1e21_V_per_m2": -3.32, "asymmetry": 0.0, "isotope": "139La", "quadrupole_coupling_size_MHz": 16.5, "highest_NQR_line_MHz": 3.54}, "Ni": {"Vzz_1e21_V_per_m2": 3.73, "asymmetry": 0.0, "isotope": "61Ni", "quadrupole_coupling_size_MHz": 14.6, "highest_NQR_line_MHz": 7.3}, "Cu": {"Vzz_1e21_V_per_m2": 5.52, "asymmetry": 0.0, "Vzz_axis": "along c", "isotope": "63Cu", "quadrupole_coupling_size_MHz": 29.4, "highest_NQR_line_MHz": 14.7}}}, "structure": {"cell": {"a": 4.175, "c": 3.94}, "sites": [["La", "1a", 0, 0, 0], ["Ni", "1d", "1/3", "2/3", 0.5], ["Cu", "1f", "2/3", "1/3", 0.5]], "relaxed_in": "r²SCAN", "starting_structure": "a calculated one from the Alexandria database"}, "ground_state": {"method": "r²SCAN", "program": "our DFT code", "energy_above_hull_meV_per_atom": 18, "magnetic_order": "none"}, "notes_on_the_results": {"notes": ["By Löwdin's projections, Cu's d orbitals hold 9.72 electrons, and dxy + dx²−y² − (dxz + dyz)/2 − dz² is 0.00, with z along the axis of Vzz. These counts move charge from anions to cations, so they compare only between sites with like neighbours, and to about 0.03 electron. A positive imbalance makes Vzz more positive, but uneven p orbitals, which aren't counted, often outweigh it.", "At La and Ni, a coarser mesh of k-points may change the gradient by up to a quarter, or by 0.04 × 10²¹ V/m² where it is small.", "The remaining notes are on the crystal's structure and ground state.", "Another structure of this formula, one built by analogy with a form of ThNiCu, in space group Pmma, lies 11 meV per atom below the crystal."]}, "run_times": {"this_property": ["Our DFT code, r²SCAN single point with electric field gradients (3 atoms, 20,412 k-points): 36 s on 16 vCPUs (Intel Xeon).", "Our DFT code, r²SCAN single point with electric field gradients (3 atoms, 8,400 k-points): 40 s on 4 vCPUs (Intel Xeon).", "Our DFT code, r²SCAN single point (3 atoms, 4,352 k-points): 24 s on 4 vCPUs (Intel Xeon).", "Together these used 14 vCPU-minutes."]}}